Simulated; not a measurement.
{"formula": "C10H8Cl4O6Pb", "space_group": "C2/c", "property": "point defect", "of": {"defect": "Cl vacancy", "site": ["Cl", "8f", 0.0116, 0.243, 1.0107]}, "method": {"name": "r²SCAN+rVV10 supercell at one k-point, searched from several starting structures in PBEsol, corrected for its size, and set against HSE06's band edges", "program": "VASP 6.6.1, with our DFT code for the band edges and the permittivity, and pydefect 0.10.1 for the correction", "known_error": "Seven anion vacancies' levels were 0.6 eV from measured ones on average; formation energies were 0.5 eV off for Schottky and Frenkel pairs, nearly all in halides, and a like calculation of neutral oxygen vacancies was 0.8 eV off."}, "notes": ["The remaining notes are on the crystal's structure and ground state.", "The gap in r²SCAN+rVV10 is typically 20 to 30% too narrow, by our tests."], "caution": "Some of these results are doubtful; see the notes after them.", "structure": {"cell": {"a": 12.976, "b": 15.784, "c": 7.795, "beta": 96.84}, "sites": [["Pb", "4e", 0, 0.048, 0.25], ["H", "8f", 0.1599, 0.123, 0.5217], ["H", "8f", 0.1851, 0.4113, 0.5262], ["H", "8f", 0.1924, 0.318, 0.6547], ["H", "8f", 0.2306, 0.4174, 0.7499], ["C", "8f", 0.1323, 0.1012, 0.8732], ["C", "8f", 0.1434, 0.247, 1.0047], ["C", "8f", 0.1932, 0.1788, 0.9368], ["C", "8f", 0.1999, 0.3179, 0.0673], ["C", "8f", 0.2298, 0.3786, 0.6337], ["O", "8f", 0.1007, 0.0534, 0.9851], ["O", "8f", 0.1166, 0.0873, 0.7144], ["O", "8f", 0.1659, 0.1355, 0.4002], ["Cl", "8f", 0.0116, 0.243, 1.0107], ["Cl", "8f", 0.1372, 0.4038, 0.1435]], "relaxed_in": "r²SCAN+rVV10", "starting_structure": "a measured one from the Crystallography Open Database"}, "values": {"stable_charges": null, "transition_levels": null, "formation_energy_with_fermi_level_at_valence_band_top_eV": null, "formation_energy_with_fermi_level_in_mid_gap_eV": null}, "ground_state": {"method": "r²SCAN+rVV10", "program": "our DFT code", "energy_above_hull_meV_per_atom": 291, "magnetic_order": "none"}, "notes_on_the_results": {"notes": ["Charges from +3 to −1 were calculated, in a supercell of 116 atoms whose images lie 12.4 Å apart. There, at one mean-value k-point, away from Γ, VASP relaxed nine defect structures with PBEsol, and then, with r²SCAN+rVV10, the best at each charge that the defect held. A relaxation stops, often at its first step in the second functional, once it is predicted to gain under 4 meV more in the first or 8 meV in the second, and that gain is counted. One that runs out of steps may have up to 50 meV left. The size correction (after Kumagai and Oba) uses a static permittivity of 4.3 to 5.6 by axis. Of two sites it is on the one that is lowest at a charge of +1, by 0.02 eV in PBEsol. Its other charges were started only there, and on another site its levels may differ.", "The band edges are HSE06's, by our DFT code, 4.7 eV apart. Aligned by the mean electrostatic potential, HSE06's valence-band top lies 0.55 eV below r²SCAN+rVV10's, and its conduction-band bottom 0.37 eV above r²SCAN+rVV10's, whose gap is 3.76 eV with the supercell's settings. These values leave out spin–orbit coupling, which narrows the ground state's gap by 0.07 eV. Unless it is said below, a deep level stays put while those edges move, so its depth changes by that edge's shift.", "The defect's levels aren't settled, since at a charge of −1 the whole cell rearranged. Started from the same rearrangement, the perfect supercell gains nothing that matters in PBEsol, so the rearrangement is the defect's own, and reaches too far for this cell.", "The study goes on without counting those runs of the defect, so none of the numbers below is settled. That leaves no calculated state at a charge of −1, though one there may be stable. It may lie far lower, so any formation energy below may be far too high, and any charge beyond those that were calculated is a guess. The states that are counted give no level in the gap.", "At a charge of 0, with one unpaired electron and 70% of the atoms' spin on one C, its nearest C (at first 1.72 Å away) moves about 0.05 Å outwards.", "Formation energy, not settled: 1.98 eV with the Fermi level in mid-gap (1.98 eV at the valence-band top and 1.98 eV at the conduction-band bottom), with a chemical potential, counted from the element at 0 K, of −0.96 eV for Cl, in equilibrium with elemental C, solid CO₂ from the Materials Project, solid (H₃O)Cl from the Materials Project and solid (H₃O)Cl·2H₂O from the Materials Project. By these energies the crystal can't form from Cl₂, H₂ and O₂ at 1000 K and 1 bar (−1.20 eV for Cl, −0.71 eV for H and −1.10 eV for O), so, of the growths that its competing phases allow, the one that needs the least of those gases is taken, whether or not it is the best. These energies put the crystal 291 meV per atom above its competing phases of other formulas, so it is taken as level with them, which narrows the chemical potentials' range or fixes them.", "At a charge of −1 at least one starting structure didn't settle, or rearranged the whole cell, and is left out.", "These further numbers aren't settled. A state at a charge of −1 isn't counted, since the whole cell rearranged. If it is counted, then by r²SCAN+rVV10's own states, at +2, +1, 0 and −1, (0/−1) lies 2.17 eV below the conduction-band bottom.", "The remaining notes are on the crystal's structure and ground state.", "Its volume ends 5% smaller than in the measured structure from which it began."]}, "run_times": {"this_property": ["Our DFT code, r²SCAN single point, 2 runs (58 atoms): 10 s (12 k-points) and 22 s (54 k-points) on 16 vCPUs (AMD EPYC).", "Our DFT code, r²SCAN single point with band energies, 4 runs (58 atoms): from 14 s (12 k-points, bands at 10 k-points) to 28 s (12 k-points, bands at 47 k-points) on 16 vCPUs (AMD EPYC), summing to 79 s.", "Our DFT code, HSE06 single point with band energies (58 atoms, 8 k-points, bands at 1 k-point): 2.4 min on 32 vCPUs (AMD EPYC).", "Our DFT code, r²SCAN DFPT Γ-point phonons, permittivity and Born charges with their ground state (58 atoms, 12 k-points, further k-points of its own for the field's response): 2.6 min on 16 vCPUs (AMD EPYC).", "pydefect, finite-size charge corrections, 11 runs: 2 to 4 s each on 4 vCPUs, summing to 25 s.", "Its runs, timed or not, include those on the perfect crystal, and any on an element, but not those behind its hull of competing phases."]}}